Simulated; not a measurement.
{"formula": "MgIrNbO6", "space_group": "P4_2nm", "property": "a calculation that gave no result", "of": {"calculation": "magnetocrystalline anisotropy", "settings": {"functional": "r2SCAN", "self-consistent": false}}, "method": {"name": "magnetocrystalline anisotropy, for the crystal as relaxed in r²SCAN", "program": "dft"}, "notes": ["The remaining notes are on the crystal's structure and ground state.", "The magnetic orders were compared without spin–orbit coupling, which is strong on Ir, and can change which is lowest.", "r²SCAN can choose the wrong magnetic order, or give one to a crystal that really has none."], "caution": "The crystal's structure or ground state is in some doubt; see the notes after the results.", "structure": {"cell": {"a": 4.646, "c": 9.26}, "sites": [["Mg", "2a", 0, 0, 0], ["Ir", "2a", 0, 0, 0.3314], ["Nb", "2a", 0, 0, 0.6641], ["O", "4c", 0.1899, 0.1899, 0.4991], ["O", "4c", 0.1993, 0.1993, 0.1736], ["O", "4c", 0.2085, 0.2085, 0.8244]], "relaxed_in": "r²SCAN", "starting_structure": "a calculated one from the Alexandria database"}, "ground_state": {"method": "r²SCAN", "program": "dft", "energy_above_hull_meV_per_atom": 86, "magnetic_order": "antiferromagnetic"}, "notes_on_the_results": {"notes": ["The anisotropy is not settled, since the spins' response to spin–orbit coupling could not be solved in second variation. Self-consistent runs, which don't need that response, weren't made.", "The remaining notes are on the crystal's structure and ground state.", "The ground state's band edges weren't searched for again with spin–orbit coupling, so its gap with that may be too wide.", "Without a U, the gap in r²SCAN of a compound with moments on an open d shell can be several times too narrow.", "By the formula's charges, its Ir has four 5d electrons, and in an octahedron spin–orbit coupling usually leaves such an ion with no moment (J = 0). So the real crystal may well have no moments on Ir, and no order of them. In our tests K₂OsBr₆ and Ba₂YIrO₆ kept their moments even with the coupling, though both are really non-magnetic (Warzanowski et al., doi:10.1103/PhysRevB.108.125120, 2023; and Hammerath et al., arXiv:1707.06027, 2017)."]}, "run_times": {"this_calculation": ["r²SCAN single point with force-theorem magnetic anisotropy, stopped by an error (36 atoms, 32 k-points, spin-polarised): 41 s on 16 vCPUs (AMD EPYC).", "r²SCAN single point (36 atoms, 32 k-points, spin-polarised): 73 s on 4 vCPUs (AMD EPYC).", "pymatgen, Ewald sums of magnetic dipoles: 1 s on 4 vCPUs (AMD EPYC).", "Together these used 16 vCPU-minutes."]}}